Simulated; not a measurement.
{"material": "amorphous Ti₅₈Nb₂₃Bi₁₄Si₅ oxide", "family": "optical oxide films and glasses", "design": {"base": "Ti", "second": "Nb", "second_percent": 23, "third": "Si", "third_percent": 5, "fourth": "Bi", "fourth_percent": 14}, "nominal_atomic_percent": {"Bi": 4.6, "Nb": 7.55, "O": 67.16, "Si": 1.64, "Ti": 19.05}, "method": "One cell of this glass, which learned potentials quenched from the melt and DFT then relaxed. One cell's values scatter about the glass's. Springs kept the hot anions from pairing. So fast a quench leaves more disorder than a real glass has, and the composition may really crystallise or unmix. VASP then calculated the cells in r²SCAN+rVV10 at one k-point, without spin. A cell counts as relaxed if no force is over 0.15 eV/Å. A learned potential proposes how the ions follow a strain or a field, and directions in which it slides are pinned. That can leave one cell's modulus a fifth too high. The moduli are Voigt's averages, an upper bound. Neighbours are counted within 1.32 times the cation's usual distance to its three nearest anions, and their means are over the cations. The mean bond length averages each kind of bond's median. The formation energy is from the elements' crystals and molecules, whose runs had their own cutoff and k-meshes, with no correction. The electrons' responses are plain r²SCAN's. The spectrum is of independent electrons on a finer mesh, with the empty bands raised by HSE06's shift. Tauc's line is fitted where α is 30,000 to 200,000 per cm, and no gap is given where it ends well below the cells' lowest transitions. The index is at 633 nm, from ε∞ in a finite field, with that spectrum's dispersion.", "check_against_measurements": {"summary": "Against measurements on dense films and bulk glasses of oxides and oxynitrides, this method's mean error, and its root-mean-square error in a change, were: density 1% low and 5% (45 cases); Young's modulus 18% low and 21% (29 cases); index 1% high and 3% (34 cases); dielectric constant κ 3% low and 37% (76 cases); Tauc gap 13% low and 23% (31 cases, and 1 with no value). Over amorphous materials of all sorts, they were 1% high and 2% for 50 bond lengths, and 1% high and 13% for 53 coordination numbers. No formation energy or thermal conductivity was compared.", "properties": {"density": {"bar": "met", "least_change_taken_as_resolved": "12%"}, "Young's modulus": {"bar": "missed, with an error in a change of 21% (23% among films), against a bar of 11% and 64% for predicting no change", "least_change_taken_as_resolved": "26%"}, "refractive index": {"bar": "missed, with an error in a change of 4.1% among films, against a bar of 3.5% and 19% for predicting no change", "least_change_taken_as_resolved": "7%"}, "dielectric constant κ": {"bar": "missed, with an error in a change of 37% (45% among films), against a bar of 15% and 90% for predicting no change", "least_change_taken_as_resolved": "57%"}, "Tauc gap": {"bar": "missed, with an error in a change of 23%, against a bar of 9% and 39% for predicting no change", "least_change_taken_as_resolved": "26%"}, "mean bond length": {"bar": "missed, with an error in a change of 2.7% among films, against a bar of 2% and 22% for predicting no change", "least_change_taken_as_resolved": "4%"}, "mean coordination number": {"bar": "missed, with an error in a change of 13% (15% among films), against a bar of 10% and 69% for predicting no change", "least_change_taken_as_resolved": "17%"}}}, "atoms_in_the_cell": {"Bi": 5, "Nb": 7, "O": 67, "Si": 2, "Ti": 19}, "density_g_per_cm3": 4.831, "youngs_modulus_gpa": 81.203, "mean_coordination": 5.515, "mean_bond_length_angstrom": 1.993, "formation_energy_ev_per_atom": -2.938, "static_dielectric_constant": 25.839, "refractive_index": 2.309, "tauc_gap_ev": 3.974, "bulk_modulus_gpa": 75.271, "shear_modulus_gpa": 30.754, "electronic_dielectric_constant": 5.03, "hse06_gap_between_levels_at_gamma_ev": 4.03, "failures": [], "structure_from_the_learned_potential": {"cubic_cell_side_angstrom": 10.859, "positions_angstrom": {"Bi": [[7.129, 0.301, 2.157], [1.79, 6.984, 4.233], [3.291, 1.926, 0.401], [4.751, 3.65, 3.321], [2.364, 8.59, 0.59]], "Nb": [[10.394, 10.212, 2.911], [3.886, 10.635, 2.798], [4.595, 3.844, 6.816], [10.27, 6.853, 1.279], [4.592, 6.15, 9.436], [1.416, 3.617, 5.421], [4.444, 7.658, 6.633]], "O": [[0.48, 4.037, 9.032], [6.707, 4.103, 0.497], [6.321, 6.585, 10.199], [1.893, 1.662, 5.107], [3.174, 10.211, 4.466], [9.34, 3.189, 2.762], [1.325, 5.492, 5.701], [3.845, 10.499, 9.824], [5.1, 0.491, 1.104], [6.034, 4.236, 5.724], [9.456, 7.894, 10.782], [7.959, 5.101, 4.181], [10.744, 8.378, 7.118], [6.019, 6.628, 6.814], [9.835, 1.98, 8.755], [3.465, 8.454, 2.416], [8.423, 4.017, 9.363], [3.445, 3.876, 5.229], [0.39, 8.88, 1.86], [0.834, 3.627, 3.688], [9.939, 5.127, 0.611], [8.436, 4.804, 6.904], [6.677, 7.398, 4.137], [8.886, 8.926, 3.222], [2.297, 3.327, 7.401], [8.01, 8.144, 8.192], [8.157, 6.638, 1.826], [2.562, 10.726, 1.48], [7.414, 1.389, 10.562], [3.658, 5.602, 7.502], [3.357, 10.774, 7.018], [3.945, 1.665, 3.088], [0.958, 0.485, 7.313], [1.288, 6.642, 8.574], [1.455, 3.619, 1.043], [10.111, 2.317, 0.4], [6.088, 10.763, 8.284], [0.392, 1.05, 2.541], [1.595, 9.186, 8.922], [5.075, 2.046, 9.882], [3.734, 6.634, 0.173], [7.169, 2.407, 8.009], [6.503, 0.523, 5.374], [8.755, 10.372, 6.298], [3.013, 4.724, 9.825], [2.412, 8.089, 6.598], [5.221, 9.206, 6.222], [4.04, 7.088, 4.741], [5.481, 4.396, 8.701], [8.689, 7.259, 5.608], [1.227, 6.592, 0.825], [4.054, 3.887, 1.271], [0.448, 10.047, 4.536], [4.742, 2.053, 6.943], [1.855, 1.479, 9.455], [8.742, 0.532, 3.846], [2.648, 5.564, 2.849], [6.777, 9.61, 10.735], [5.594, 9.61, 3.034], [10.332, 6.653, 3.176], [9.217, 10.256, 9.361], [5.45, 6.309, 2.146], [4.311, 7.802, 8.607], [10.778, 3.062, 6.529], [8.45, 2.244, 5.669], [6.722, 2.501, 3.174], [9.223, 10.794, 1.19]], "Si": [[8.118, 0.641, 5.345], [1.302, 8.041, 7.796]], "Ti": [[2.464, 10.772, 8.612], [5.634, 0.134, 10.103], [6.74, 5.84, 0.953], [8.217, 8.855, 9.857], [8.465, 7.238, 3.645], [8.693, 3.077, 7.538], [1.85, 0.036, 5.602], [9.013, 8.633, 6.797], [5.303, 0.22, 6.756], [8.133, 3.278, 4.004], [1.991, 4.96, 8.392], [9.135, 0.863, 10.457], [6.55, 3.163, 9.708], [7.362, 5.75, 5.891], [0.724, 2.173, 8.046], [2.641, 5.112, 1.111], [0.167, 2.775, 2.148], [9.981, 3.83, 10.219], [5.088, 7.713, 3.278]]}}, "structure_relaxed_by_dft": {"cubic_cell_side_angstrom": 10.866, "positions_angstrom": {"Bi": [[7.139, 0.307, 2.136], [1.816, 7.025, 4.232], [3.318, 1.945, 0.403], [4.767, 3.676, 3.33], [2.367, 8.588, 0.596]], "Nb": [[10.402, 10.247, 2.896], [3.906, 10.646, 2.816], [4.6, 3.844, 6.821], [10.271, 6.88, 1.298], [4.584, 6.14, 9.454], [1.42, 3.641, 5.416], [4.447, 7.648, 6.635]], "O": [[0.475, 4.033, 9.032], [6.73, 4.091, 0.496], [6.304, 6.574, 10.234], [1.887, 1.668, 5.094], [3.197, 10.22, 4.492], [9.319, 3.192, 2.731], [1.33, 5.5, 5.733], [3.845, 10.5, 9.833], [5.099, 0.498, 1.098], [6.036, 4.22, 5.719], [9.454, 7.904, 10.796], [7.952, 5.1, 4.178], [10.752, 8.382, 7.116], [6.017, 6.602, 6.825], [9.838, 1.968, 8.737], [3.421, 8.409, 2.48], [8.436, 4.022, 9.362], [3.45, 3.877, 5.234], [0.383, 8.891, 1.848], [0.804, 3.654, 3.691], [9.936, 5.142, 0.625], [8.44, 4.801, 6.9], [6.663, 7.371, 4.164], [8.874, 8.945, 3.189], [2.294, 3.324, 7.404], [8.015, 8.144, 8.207], [8.158, 6.661, 1.839], [2.581, 10.709, 1.509], [7.424, 1.399, 10.572], [3.659, 5.598, 7.51], [3.359, 10.775, 7.024], [3.984, 1.654, 3.133], [0.961, 0.476, 7.302], [1.284, 6.643, 8.585], [1.434, 3.675, 1.062], [10.136, 2.329, 0.383], [6.097, 10.789, 8.28], [0.395, 1.068, 2.521], [1.589, 9.192, 8.941], [5.089, 2.038, 9.882], [3.723, 6.646, 0.189], [7.177, 2.415, 8.01], [6.505, 0.506, 5.354], [8.75, 10.375, 6.308], [3.011, 4.727, 9.825], [2.423, 8.098, 6.617], [5.241, 9.198, 6.246], [4.043, 7.074, 4.758], [5.475, 4.391, 8.719], [8.683, 7.266, 5.617], [1.226, 6.593, 0.851], [4.065, 3.9, 1.258], [0.454, 10.054, 4.519], [4.75, 2.046, 6.957], [1.859, 1.478, 9.435], [8.772, 0.523, 3.841], [2.662, 5.55, 2.873], [6.789, 9.63, 10.745], [5.594, 9.579, 2.988], [10.326, 6.673, 3.198], [9.242, 10.268, 9.357], [5.455, 6.28, 2.147], [4.308, 7.789, 8.62], [10.79, 3.071, 6.531], [8.456, 2.229, 5.671], [6.731, 2.511, 3.189], [9.235, 10.82, 1.174]], "Si": [[8.124, 0.628, 5.335], [1.298, 8.044, 7.807]], "Ti": [[2.465, 10.772, 8.609], [5.63, 0.131, 10.097], [6.76, 5.829, 0.964], [8.234, 8.881, 9.86], [8.462, 7.273, 3.653], [8.712, 3.078, 7.533], [1.846, 0.04, 5.587], [9.014, 8.634, 6.809], [5.299, 0.218, 6.746], [8.141, 3.284, 4.012], [1.98, 4.959, 8.388], [9.149, 0.882, 10.445], [6.575, 3.168, 9.705], [7.364, 5.753, 5.888], [0.728, 2.159, 8.039], [2.638, 5.136, 1.129], [0.15, 2.808, 2.15], [9.993, 3.855, 10.233], [5.091, 7.703, 3.273]]}}, "run_times": ["melt and quench on the learned potential PET-MAD-S 1.6 (with VASP's single points, to correct its pressure), 6 runs (97 to 101 atoms): 4,281 to 7,435 s each on 4 vCPUs (AMD EPYC, Intel Xeon).", "r²SCAN+rVV10 relaxation in VASP, 6 runs (97 to 101 atoms): 313 to 6,609 s each on 16 vCPUs (AMD EPYC, Intel Xeon).", "r²SCAN response to a field in VASP, 4 runs (98 to 101 atoms): 1,434 to 3,297 s each on 16 vCPUs (AMD EPYC, Intel Xeon).", "r²SCAN response to a field in VASP (again, by damped steps, as the Born charges had missed their sum rule), 3 runs (100 to 101 atoms): 1,854 to 2,518 s each on 16 vCPUs (Intel Xeon).", "r²SCAN+rVV10 force constants in VASP, 4 runs (98 to 101 atoms): 707 to 1,946 s each on 16 vCPUs (AMD EPYC, Intel Xeon).", "r²SCAN+rVV10 elastic constants in VASP, 6 runs (97 to 101 atoms): 971 to 3,673 s each on 16 vCPUs (AMD EPYC, Intel Xeon).", "HSE06 levels in VASP, 4 runs (98 to 101 atoms): 234 to 375 s each on 16 vCPUs (AMD EPYC, Intel Xeon).", "r²SCAN optical spectrum in VASP, 4 runs (98 to 101 atoms): 526 to 1,104 s each on 16 vCPUs (AMD EPYC, Intel Xeon)."]}